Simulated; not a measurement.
{"formula": "CaMgTaN3", "space_group": "P2_1/m", "property": "Bader charges", "method": {"name": "r²SCAN, with Bader's analysis of the density", "program": "our DFT code", "known_error": "In our tests on over 100 crystals, our DFT code's and VASP's mean charges of an element differed by 0.01 e in the median, and by about 0.3 e at most, in perchlorates, where our DFT code's match a calculation with all the electrons."}, "notes": ["Sites are numbered by element in the order of the structure's list, and are given only where an element's atoms differ by 0.05 e or more.", "A Bader charge is not an oxidation state: in a salt it's usually smaller, and in an alloy it also counts how the atoms share the space.", "Our own script averages the atoms' charges, and gives any maximum of the density on a bond between two like atoms of a non-metal or metalloid to those atoms.", "The values leave out spin–orbit coupling.", "The remaining notes are on the crystal's structure and ground state.", "The gap in r²SCAN is typically 20 to 30% too narrow, by our tests."], "values": {"mean_charges_e": {"Ca": 1.43, "Mg": 1.72, "Ta": 2.54, "N": -1.89}, "charges_of_unlike_sites_e": {"N1": -1.91, "N2": -1.99, "N3": -1.79}, "mean_basin_volumes_Å3": {"Ca": 11.0, "Mg": 5.1, "Ta": 10.1, "N": 15.0}}, "structure": {"cell": {"a": 5.828, "b": 3.136, "c": 7.793, "beta": 91.17}, "sites": [["Ca", "2e", 0.0858, 0.25, 0.3279], ["Mg", "2e", 0.7343, 0.25, 0.0033], ["Ta", "2e", 0.4025, 0.25, 0.6839], ["N", "2e", 0.1356, 0.25, 0.8301], ["N", "2e", 0.4275, 0.25, 0.1758], ["N", "2e", 0.7126, 0.25, 0.4797]], "relaxed_in": "r²SCAN", "starting_structure": "a calculated one from the Alexandria database"}, "ground_state": {"method": "r²SCAN", "program": "our DFT code", "energy_above_hull_meV_per_atom": 62, "magnetic_order": "none"}, "run_times": {"this_property": ["Our DFT code, r²SCAN single point with Bader charges (12 atoms, 270 k-points): 25 s on 4 vCPUs (AMD EPYC)."]}}